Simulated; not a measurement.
{"formula": "LaMgNi2Ge2", "space_group": "P-3m1", "property": "relaxed structure and formation energy", "method": {"name": "r²SCAN", "program": "dft", "known_error": "On alloys and other crystals with few anions or none in our tests, it missed measured formation enthalpies by 0.05 eV per atom and volumes by 1.5% on average. Its competing phases and elements may have used any of our builds. Put on one zero, their energies agreed within 0.13 meV per atom in nine of ten, but about one magnetic run in fifty ended in another state."}, "notes": ["A learned potential took the relaxation's first steps, and DFT finished it. No distortion of lower symmetry was looked for, except any that an order of spins or orbitals brings, so the crystal may be unstable against one.", "The hull is built from a list of measured and predicted phases of these elements, in the same method. Most of those were relaxed by a learned potential and then loosely by DFT, which in a few left the potential's cell as it was.", "In our tests the cohesive energies of 22 transition metals missed by 0.4 eV per atom on average, and a compound carries its elements' errors in proportion.", "The states at the Fermi level are averaged over about 0.1 eV.", "Our list of phases has no other structure of this formula, so none was compared."], "structure": {"cell": {"a": 4.169, "c": 7.038}, "sites": [["La", "1a", 0, 0, 0], ["Mg", "1b", 0, 0, 0.5], ["Ni", "2d", "1/3", "2/3", 0.3556], ["Ge", "2d", "1/3", "2/3", 0.7099]], "relaxed_in": "r²SCAN", "before_relaxation": {"source": "a calculated one from the Alexandria database", "space_group": "P-3m1", "cell": {"a": 4.196, "c": 7.058}, "sites": [["La", "1a", 0, 0, 0], ["Mg", "1b", 0, 0, 0.5], ["Ni", "2d", "1/3", "2/3", 0.3442], ["Ge", "2d", "1/3", "2/3", 0.7109]]}}, "values": {"formation_energy_eV_per_atom": -0.614, "energy_above_hull_meV_per_atom": 15, "cohesive_energy_eV_per_atom": 4.4, "band_gap_eV": 0.0, "states_at_fermi_level_per_eV_per_atom": 0.63, "unenhanced_sommerfeld_coefficient_mJ_per_K2_per_mol_of_atoms": 1.49, "density_g_per_cm3": 6.68, "volume_Å3_per_atom": 17.65, "magnetic_order": "none", "dimensions_of_bonding": 3, "is_polar": false, "nearest_neighbours_Å": {"Ni–Ge": 2.45, "Mg–Ni": 2.61, "La–Ge": 3.16}, "neighbours": {"La": "6 Ge at 3.16 Å, 6 Ni at 3.47 Å and 2 Mg at 3.52 Å", "Mg": "6 Ni at 2.61 Å, 6 Ge at 2.82 Å and 2 La at 3.52 Å", "Ni": "4 Ge (3 at 2.45 and 1 at 2.49 Å), 3 Mg at 2.61 Å, 3 Ni at 3.15 Å and 3 La at 3.47 Å", "Ge": "4 Ni (3 at 2.45 and 1 at 2.49 Å), 3 Mg at 2.82 Å and 3 La at 3.16 Å"}, "shortest_distances_of_other_pairs_Å": {"Ge–Ge": 3.81}, "lowest_mixture_of_other_formulas": [{"formula": "LaMgNiGe2", "space_group": "P4/nmm", "share_of_atoms": 0.417, "formation_energy_eV_per_atom": -0.717, "structure_is_by_analogy": true}, {"formula": "Mg2Ni3Ge", "space_group": "R-3m", "share_of_atoms": 0.25, "formation_energy_eV_per_atom": -0.355, "structure_is_by_analogy": true}, {"formula": "La3Ni4Ge4", "space_group": "Immm", "share_of_atoms": 0.229, "formation_energy_eV_per_atom": -0.739, "structure_is_by_analogy": true}, {"formula": "LaNi2Ge2", "space_group": "I4/mmm", "share_of_atoms": 0.104, "formation_energy_eV_per_atom": -0.701, "structure_is_from": "the Materials Project"}], "energy_above_that_mixture_meV_per_atom": 15}, "notes_on_the_results": {"notes": ["The formation energy is relative to double hcp La, hcp Mg, ferromagnetic fcc Ni and diamond Ge.", "No lower state came from starting with parallel or opposed spins."]}, "run_times": {"relaxation_and_ground_state": ["The learned potential PET-OMat, first guess at the structure, which DFT may not use (6 atoms): 11 s on 4 vCPUs (AMD EPYC).", "r²SCAN single point, 11 runs: from 7 s (6 atoms, 450 k-points, light settings) to 16 s (12 atoms, 225 k-points, spin-polarised, light settings) on 4 vCPUs (AMD EPYC), summing to 2.1 min.", "r²SCAN single point, 2 runs (12 atoms, 250 k-points, spin-polarised, light settings): 12 to 15 s each on 16 vCPUs (AMD EPYC).", "r²SCAN relaxation (6 atoms, 450 k-points, 6 steps): 16 s on 4 vCPUs (AMD EPYC).", "r²SCAN single point with band energies (6 atoms, 450 k-points, bands at 231 k-points): 20 s on 4 vCPUs (AMD EPYC).", "Together these used 19 vCPU-minutes."]}}